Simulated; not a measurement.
{"molecule": "ZnCl(NiPr2)", "what": "The cross section and rate for the ionisation of chloro(diisopropylamido)zinc by electrons, with its polarisability, in the gas", "formula": "C6H14ClNZn", "ligands": {"NiPr2": "diisopropylamido"}, "about": "Each species is calculated as one molecule in vacuum, in its lowest form found. Molecules are chosen to fill series, and some have never been made.", "series": ["The ions of MCl(NiPr2), in the gas", "The ions of Zn(NiPr2)X, in the gas", "The ions of ZnClX, in the gas"], "method": {"structure": "The lowest form found of the neutral, a singlet, from starts that the learned potential OrbMol-v2 proposed. It was relaxed in ωB97X-D3(BJ), in PySCF.", "cross_section": "The binary-encounter-Bethe (BEB) model of Kim and Rudd (Phys. Rev. A 50, 3954), a formula with no fitted constant, on the binding and kinetic energies of Hartree–Fock orbitals from PySCF 2.15.1. Those are in def2-TZVP. The level with the largest share (99%) of the orbital that ωB97X-D3(BJ)'s ion lacks is moved to ωB97M-V's vertical ionisation energy, as is any that lies above that, and the others keep Hartree–Fock's energies, which are often too deep. The rates depend strongly on those levels, so they're rougher than the peak. It's the total over all the ions that a collision gives, but leaves out excitation followed by autoionisation. Orbitals of like energies are listed together. Atoms beyond Ne have that basis uncontracted, and SBKJC core potentials, after Huo and Kim (Chem. Phys. Lett. 319, 576). Ionisation from those cores is left out.", "on_G₀W₀'s_levels": "The same sum, on ωB97X-D3(BJ)'s orbitals in that basis, with their binding energies from PySCF's G₀W₀ (density-fitted, by analytic continuation), and with no level moved. Each estimates a band of the photoelectron spectrum, without spin–orbit coupling, though beyond about 20 eV a real band often breaks up into satellites. Levels that DFT puts deeper than 40 eV only keep DFT's energies, and are marked so. A level's make-up is Löwdin's, in the free atoms' orbitals.", "dipole_and_polarisability": "ωB97M-V without its VV10 term, in PySCF, with all electrons in x2c-TZVPPall and diffuse functions. The polarisability is the electronic part alone, from the dipole in small static fields."}, "checks_against_measurements": ["On 13 measured peak cross sections of main-group molecules (etchants, CO2 and halides of Si, Ga, Ge and Sn), BEB on Hartree–Fock's levels is off by a mean of 1.54 Å² (20.6%), and it misses the limits that were set beforehand (20% in values, 50% in their differences, and 85% of those with the right sign). Its mean signed error is -9.8%, and its largest is 3.71 Å². Its differences between related molecules are 38% off, and 10 of the 11 that are clearly not zero have the right sign. On those 13, BEB on G₀W₀'s levels is off by 22.7%, and misses the limits too. On 7 more (alcohols, oxides of nitrogen and C2H2), which are too few to judge, the two are off by 12.5% and 20.6%, or 16.1% and 19.5% with a rough value for SiMe4.", "The rates, and the cross sections away from the peak, aren't checked.", "On 240 measured photoelectron bands up to 20 eV, of 50 small closed-shell molecules with no metal (matched in order), G₀W₀ is off by a mean of 0.24 eV (1.6%) and at most 1.0 eV, which passes the limit of 3% that was set beforehand. On 58 measured first bands of closed shells, many with heavy atoms, G₀W₀ is off by a mean of 0.15 eV (1.3%) and at most 0.5 eV, which passes the limit of 3% that was set beforehand. Radicals' aren't checked.", "On 16 measured polarisabilities (of hydrides, halides, three metallocenes and OsO4), ωB97M-V is off by a mean of 0.31 Å³ (3.6%), which passes the limit of 6% that was set beforehand, as do its trends. It had no case like this one, so this counts as unchecked."], "vertical_ionisation_energy_eV": {"ωB97M-V": 7.77, "PBE0-D3(BJ)": 7.6, "r²SCAN-D4": 7.54, "B2GP-PLYP-D3(BJ)": 7.79}, "Hartree–Fock_orbitals_[binding_eV,kinetic_eV,electrons]": [[9.1, 46.3, 2, "moved to the ionisation energy"], [11.7, 40.2, 2], [11.9, 25.6, 4], [12.9, 38.7, 2], [13.0, 32.8, 2], [13.5, 31.3, 4], [13.7, 34.5, 4], [14.8, 27.2, 4], [15.3, 29.1, 4], [16.0, 32.5, 2], [16.7, 29.3, 2], [17.1, 27.7, 2], [18.0, 31.2, 2], [20.2, 68.6, 2], [21.9, 94.3, 2], [22.3, 234.9, 4], [22.3, 299.2, 6], [25.5, 35.2, 4], [26.6, 44.5, 2], [28.6, 20.9, 2], [29.0, 36.1, 2], [32.4, 44.7, 2], [106.8, 151.1, 6], [159.1, 79.2, 2], [305.7, 435.9, 12], [422.3, 601.9, 2]], "BEB_cross_section_Å²": {"8 eV": 0.0405, "10 eV": 0.425, "12 eV": 0.812, "15 eV": 2.72, "20 eV": 7.68, "30 eV": 15.1, "50 eV": 21.6, "70 eV": 23.1, "100 eV": 22.7, "200 eV": 18.4, "500 eV": 11.1, "1000 eV": 6.86}, "its_peak": {"eV": 78, "Å²": 23.2}, "BEB_rate_coefficient_for_Maxwellian_electrons_m³_per_s": {"kT = 2 eV": {"value": 6.2e-16, "with_the_methods'_highest_and_lowest_ionisation_energies": [6.1e-16, 6.9e-16]}, "kT = 3 eV": {"value": 4.4e-15, "with_the_methods'_highest_and_lowest_ionisation_energies": [4.4e-15, 4.7e-15]}, "kT = 5 eV": {"value": 2.8e-14, "with_the_methods'_highest_and_lowest_ionisation_energies": [2.8e-14, 2.9e-14]}, "kT = 10 eV": {"value": 1.5e-13, "with_the_methods'_highest_and_lowest_ionisation_energies": [1.5e-13, 1.5e-13]}}, "on_G₀W₀'s_levels": {"G₀W₀_levels_[binding_eV,kinetic_eV,electrons,make-up]": [[8.0, 50.0, 2, "72% N 2p"], [11.0, 40.7, 2, "31% C 2p, 30% N 2p"], [11.3, 29.5, 4, "96% Cl 3p"], [12.0, 39.3, 2, "66% C 2p"], [12.2, 34.6, 2, "62% C 2p, 30% H 1s"], [12.7, 48.2, 2, "60% Cl 3p"], [12.8, 32.8, 4, "52% C 2p, 36% H 1s"], [12.9, 35.1, 2, "57% C 2p, 30% H 1s"], [14.0, 27.6, 2, "59% C 2p, 38% H 1s"], [14.1, 30.5, 4, "60% C 2p, 31% H 1s"], [14.4, 33.4, 2, "53% C 2p, 34% H 1s"], [14.8, 41.1, 2, "61% C 2p, 22% H 1s"], [15.4, 36.8, 2, "62% C 2p, 23% H 1s"], [15.8, 32.9, 2, "67% C 2p, 23% H 1s"], [16.4, 88.2, 2, "48% C 2p, 21% Zn 3d"], [17.4, 242.8, 6, "78% Zn 3d"], [17.4, 294.3, 4, "97% Zn 3d"], [18.7, 80.6, 2, "24% C 2p, 20% H 1s"], [19.7, 39.7, 2, "32% C 2s, 29% H 1s"], [22.5, 35.7, 4, "48% C 2s, 32% H 1s"], [23.2, 43.5, 2, "37% C 2s, 22% H 1s"], [24.1, 18.3, 2, "91% Cl 3s"], [25.2, 36.9, 2, "60% C 2s, 21% H 1s"], [27.5, 44.9, 2, "36% C 2s, 35% N 2s"], [91.1, 150.5, 6, "100% Zn 3p", "DFT's"], [138.3, 78.7, 2, "99% Zn 3s", "DFT's"], [279.8, 435.5, 12, "99% C 1s", "DFT's"], [391.5, 601.4, 2, "100% N 1s", "DFT's"]], "BEB_cross_section_Å²": {"10 eV": 0.328, "12 eV": 0.883, "15 eV": 3.44, "20 eV": 9.0, "30 eV": 17.1, "50 eV": 24.0, "70 eV": 25.5, "100 eV": 25.1, "200 eV": 20.4, "500 eV": 12.3, "1000 eV": 7.61}, "its_peak": {"eV": 76, "Å²": 25.6}, "BEB_rate_coefficient_for_Maxwellian_electrons_m³_per_s": {"kT = 2 eV": 6.5e-16, "kT = 3 eV": 5e-15, "kT = 5 eV": 3.3e-14, "kT = 10 eV": 1.7e-13}, "agreement": "Its first level, at 8.04 eV, is 3% above ωB97M-V's vertical ionisation energy. Its peak is 10% above that on Hartree–Fock's levels, and its rate at kT = 3 eV is 14% above theirs."}, "in_ωB97M-V": {"dipole_moment_D": 2.89, "mean_polarisability_Å³": 18.1}, "atoms_in_ωB97X-D3(BJ)_Å": "Zn 0.000 0.000 0.000; Cl 0.971 1.543 1.040; C -2.362 -1.151 -2.858; C -0.923 -1.310 -2.352; C -0.042 -0.182 -2.884; N -0.839 -1.331 -0.898; C -1.427 -2.456 -0.186; C -0.694 -3.776 -0.456; C -1.437 -2.146 1.309; H -2.396 -1.158 -3.960; H -2.787 -0.199 -2.500; H -3.009 -1.967 -2.502; H -0.522 -2.258 -2.763; H 1.008 -0.318 -2.573; H -0.062 -0.131 -3.983; H -0.399 0.798 -2.511; H -2.482 -2.584 -0.499; H -0.692 -4.026 -1.527; H 0.354 -3.702 -0.122; H -1.174 -4.612 0.079; H -1.886 -2.963 1.893; H -0.404 -2.014 1.685; H -2.011 -1.227 1.519", "run_times": ["ωB97X-D3(BJ) relaxations of a neutral species, with its vibrations, and its single points in four functionals and with spin–orbit coupling, and its ions at that structure, its Hartree–Fock orbitals and its dipole in small fields, in PySCF (23 atoms): 1,357 s on 8 vCPUs (AMD EPYC).", "ωB97X-D3(BJ) single points of a neutral and its cation, with the neutral's Hartree–Fock orbitals and G0W0 levels, in PySCF (23 atoms): 385 s on 8 vCPUs (AMD EPYC)."]}